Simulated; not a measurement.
{"formula": "Zr5Ge2Sb", "space_group": "I4/mcm", "property": "optical response and colour of a metal", "method": {"name": "r²SCAN", "program": "dft", "known_error": "In our tests on 21 metals, its reflectance near 633 nm missed the measured one by 4 percentage points in the median, but by 19 to 28 in copper, TiN and AuAl₂, and in an earlier test by 38 in VN."}, "notes": ["The spectrum is that of independent particles, without local fields or spin–orbit coupling. The free electrons' damping isn't calculated, but taken as 0.1 eV. The transitions between bands are smeared by 0.1 eV, and their lifetimes, which would smooth peaks and dips, are left out.", "A reflectance is a flat surface's at normal incidence, and the colour is that of its mirror reflection in daylight. They and ε are means over polarisations. The film is free-standing and has that mean ε, and the sunlight is AM1.5G. The sphere is far smaller than the wavelength, and a value for a range is a mean over photon energy.", "The lowest plasmon is taken as the first energy at which ε₁ rises through zero with an ε₂ under 2, or under 5 if that zero is sharp. The strongest peak of energy loss can lie far higher. Over 8 eV ε₁ often grazes zero, so the plasmon can be many eV wide, and another zero could have counted. Its energy hasn't been tested against measurement."], "structure": {"cell": {"a": 7.156, "c": 12.89}, "sites": [["Zr", "4c", 0, 0, 0], ["Zr", "16l", 0.1608, 0.6608, 0.1458], ["Ge", "8h", 0.3627, 0.8627, 0], ["Sb", "4a", 0, 0, 0.25]], "relaxed_in": "r²SCAN", "starting_structure": "a calculated one from the Alexandria database"}, "values": {"unscreened_plasma_energy_of_free_electrons_eV": 2.4, "least_unscreened_plasma_energy_over_polarisations_eV": 2.1, "polarisation_of_plasmon_and_onset": "across c", "lowest_plasmon_eV": 17.23, "interband_onset_eV": null, "reflectance_percent": {"450 nm": 43, "550 nm": 45, "633 nm": 47, "650 nm": 47}, "permittivity_at_633_nm": {"ε1": 4.4, "ε2": 16}, "interband_ε2": {"0.5 eV": 71, "0.75 eV": 33, "1 eV": 24, "1.25 eV": 20, "1.5 eV": 18, "2 eV": 16, "3 eV": 12, "5 eV": 12}, "colour_CIELAB": {"L*": 73, "a*": 0, "b*": 2, "C*": 2}, "sunlight_absorbed_by_an_opaque_piece_percent": 49, "daylight_through_a_10_nm_film_percent": 29, "width_of_hyperbolic_range_eV": 0.0, "absorption_of_a_small_sphere_in_water_um2_per_um3": {"400 to 700 nm": 15, "700 to 1350 nm": 6.7}, "mean_interband_ε2_from_800_to_2500_nm": 28}, "ground_state": {"method": "r²SCAN", "program": "dft", "energy_above_hull_meV_per_atom": 0, "magnetic_order": "none"}, "notes_on_the_results": {"notes": ["The free electrons' plasma energy is 2.40 eV (2.5 across c and 2.1 along c). The plasmon is given for light polarised across c, where the crystal conducts best. That polarisation's ε₁ first rises through zero at 1.12 eV, but with an ε₂ of 22 that is too damped to count as a plasmon. The lowest zero that is sharp, or has little loss, is the plasmon at 17.23 eV.", "For light polarised across c, the ε₂ of the transitions between bands is already over 1 at 0.3 eV, the lowest energy that is looked at, so no onset is given. A clear window, in which it stays under 1 just above the plasmon, is looked for only where the plasmon lies under 5 eV.", "At 633 nm, depending on the polarisation, it reflects 48% across c and 45% along c, a contrast of 3 points.", "The absorption of a small sphere of it in water has no strong, clear peak between 0.5 and 5 eV, but rises to 40 μm² per μm³ by 5 eV. The sphere's plasmon needs ε₁ near −3.5 and a small ε₂.", "From 4.51 eV to 4.81 eV, ε₁ is negative for one polarisation and positive for another, and that is the widest of several such stretches. But to count as hyperbolic it has to be larger in size than ε₂ in both, and no such range is 0.05 eV wide. Within that stretch it comes nearest at 4.68 eV, where ε is 3.1 + 12i across c and −1.2 + 11i along c."]}, "run_times": {"this_property": ["r²SCAN single point with independent-particle optics (16 atoms, 200 k-points, 100-point k-mesh for the optics, 249 bands, k·p interpolation between the k-points): 2.1 min on 4 vCPUs (AMD EPYC)."]}}